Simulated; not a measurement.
{"formula": "V3C2", "space_group": "R-3c", "property": "electric field gradients and quadrupole couplings", "method": {"name": "r²SCAN", "program": "dft", "known_error": "In our tests on 74 crystals, 83 quadrupole couplings of various elements lay typically 10% from the measured ones, and within 25% four times in five, though small ones can be far off."}, "notes": ["The gradients are for atoms at rest. Vzz is the tensor's principal value of largest size. A coupling is the size of eQVzz/h, for the isotope's tabulated quadrupole moment Q (Stone, IAEA, INDC(NDS)-0833, 2021)."], "caution": "Some of these results are doubtful; see the notes after them.", "values": {"sites": {"V": {"Vzz_1e21_V_per_m2": 4.62, "asymmetry": 0.87, "Vzz_axis": "at 79° to its shortest bond (to C)", "isotope": "51V", "quadrupole_coupling_size_MHz": 5.81, "highest_NQR_line_MHz": 1.14}, "C": {"Vzz_1e21_V_per_m2": 0.46, "asymmetry": 0.0}}}, "structure": {"cell": {"a": 5.06, "c": 13.755}, "sites": [["V", "18e", 0.321, 0, 0.25], ["C", "12c", 0, 0, 0.157]], "relaxed_in": "r²SCAN", "starting_structure": "a calculated one from the Alexandria database"}, "ground_state": {"method": "r²SCAN", "program": "dft", "energy_above_hull_meV_per_atom": 53, "magnetic_order": "none"}, "notes_on_the_results": {"notes": ["By Löwdin's projections, V's d orbitals hold 3.86 electrons, and dxy + dx²−y² − (dxz + dyz)/2 − dz² is −0.06, with z along the axis of Vzz. These counts move charge from anions to cations, so they compare only between sites with like neighbours, and to about 0.03 electron. A positive imbalance makes Vzz more positive, but uneven p orbitals, which aren't counted, often outweigh it.", "At C, a coarser mesh of k-points may change the gradient by up to a quarter, or by 0.04 × 10²¹ V/m² where it is small.", "Where the asymmetry is near 1, Vzz's sign and axis say little.", "The remaining notes are on the crystal's structure and ground state.", "Another structure of this formula, one built by analogy with a form of Cr₃C₂, in space group Cmcm, lies 26 meV per atom below the crystal."]}, "run_times": {"this_property": ["r²SCAN single point with electric field gradients, 2 runs (10 atoms): 8 s (2,000 k-points) and 13 s (16×16×16 k-mesh) on 16 vCPUs (AMD EPYC).", "r²SCAN single point (10 atoms, 1,024 k-points): 16 s on 4 vCPUs (AMD EPYC).", "Together these used 6.7 vCPU-minutes."]}}